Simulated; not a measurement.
{"formula": "Sc2GaSn", "space_group": "P2_1/m", "property": "optical response and colour of a metal", "method": {"name": "r²SCAN", "program": "dft", "known_error": "In our tests on 21 metals, its reflectance near 633 nm missed the measured one by 4 percentage points in the median, but by 19 to 28 in copper, TiN and AuAl₂, and in an earlier test by 38 in VN."}, "notes": ["The spectrum is that of independent particles, without local fields or spin–orbit coupling. The free electrons' damping isn't calculated, but taken as 0.1 eV. The transitions between bands are smeared by 0.1 eV, and their lifetimes, which would smooth peaks and dips, are left out.", "A reflectance is a flat surface's at normal incidence, and the colour is that of its mirror reflection in daylight. They and ε are means over polarisations. The film is free-standing and has that mean ε, and the sunlight is AM1.5G. The sphere is far smaller than the wavelength, and a value for a range is a mean over photon energy.", "The lowest plasmon is taken as the first energy at which ε₁ rises through zero with an ε₂ under 2, or under 5 if that zero is sharp. The strongest peak of energy loss can lie far higher. Over 8 eV ε₁ often grazes zero, so the plasmon can be many eV wide, and another zero could have counted. Its energy hasn't been tested against measurement."], "values": {"unscreened_plasma_energy_of_free_electrons_eV": 3.51, "least_unscreened_plasma_energy_over_polarisations_eV": 2.41, "polarisation_of_plasmon_and_onset": "in the direction in which the crystal conducts best", "lowest_plasmon_eV": 14.1, "interband_onset_eV": null, "reflectance_percent": {"450 nm": 42, "550 nm": 45, "633 nm": 47, "650 nm": 47}, "permittivity_at_633_nm": {"ε1": 4.3, "ε2": 16}, "interband_ε2": {"0.5 eV": 32, "0.75 eV": 30, "1 eV": 18, "1.25 eV": 14, "1.5 eV": 14, "2 eV": 15, "3 eV": 11, "5 eV": 11}, "colour_CIELAB": {"L*": 73, "a*": 0, "b*": 3, "C*": 3}, "sunlight_absorbed_by_an_opaque_piece_percent": 51, "daylight_through_a_10_nm_film_percent": 30, "width_of_hyperbolic_range_eV": 0.0, "absorption_of_a_small_sphere_in_water_um2_per_um3": {"400 to 700 nm": 16, "700 to 1350 nm": 7.7}, "mean_interband_ε2_from_800_to_2500_nm": 22}, "structure": {"cell": {"a": 5.655, "b": 3.965, "c": 8.173, "beta": 107.72}, "sites": [["Sc", "2e", 0.1874, 0.25, 0.4268], ["Sc", "2e", 0.7212, 0.25, 0.94], ["Ga", "2e", 0.114, 0.25, 0.7935], ["Sn", "2e", 0.6127, 0.25, 0.2909]], "relaxed_in": "r²SCAN", "starting_structure": "a calculated one from the Alexandria database"}, "ground_state": {"method": "r²SCAN", "program": "dft", "energy_above_hull_meV_per_atom": 26, "magnetic_order": "none"}, "notes_on_the_results": {"notes": ["The free electrons' plasma energy is 3.51 eV (4.7 along b, 3.0 at 6° from a and 2.4 nearly perpendicular to the ab plane). The plasmon is given for light polarised in the direction in which the crystal conducts best. That polarisation's ε₁ first rises through zero at 1.13 eV, but with an ε₂ of 14 that is too damped to count as a plasmon. The lowest zero that is sharp, or has little loss, is the plasmon at 14.10 eV.", "Up to 8 eV, the mean ε₂ of the transitions between bands has a local peak of 13 at 4.4 eV. For light polarised in the direction in which the crystal conducts best, the ε₂ of the transitions between bands is already over 1 at 0.3 eV, the lowest energy that is looked at, so no onset is given. A clear window, in which it stays under 1 just above the plasmon, is looked for only where the plasmon lies under 5 eV.", "At 633 nm, by axis, ε is 1.5 + 21i at 23° from a, 1.5 + 15i along b and 9.7 + 12i at 41° from c. Depending on the polarisation, the reflectance runs from 40 to 53%, a contrast of 13 points.", "The absorption of a small sphere of it in water has no strong, clear peak between 0.5 and 5 eV, but rises to 45 μm² per μm³ by 5 eV. The sphere's plasmon needs ε₁ near −3.5 and a small ε₂.", "From 0.39 eV to 0.91 eV, ε₁ is negative for one polarisation and positive for another, and that is the widest of several such stretches. But to count as hyperbolic it has to be larger in size than ε₂ in both, and no such range is 0.05 eV wide. Within that stretch it comes nearest at 0.48 eV, where ε is −83 + 26i along b and 19 + 57i at 31° from a."]}, "run_times": {"this_property": ["r²SCAN single point with independent-particle optics (8 atoms, 336 k-points, 168-point k-mesh for the optics, 122 bands, k·p interpolation between the k-points): 85 s on 4 vCPUs (AMD EPYC)."]}}